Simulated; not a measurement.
{"formula": "SrMg3SnN4", "space_group": "Cm", "property": "second-order optical susceptibility", "method": {"name": "r²SCAN perturbation theory to third order, for the electrons at low frequency with the ions held", "program": "The DFT code, with our own scripts for the figures over directions", "known_error": "In our tests on CdTe, ZnGeP₂, GaAs and ZnO, whose gaps in r²SCAN are under 1.5 eV, the largest entries were 1.2, 1.2, 1.35 and 3.2 times those measured with infrared light (ZnO's by Zu et al., arXiv:2304.14532), and a smaller entry was far rougher."}, "notes": ["The response has local fields but no excitons, and keeps r²SCAN's own gap, which is about 1.4 eV on its k-mesh, though a mesh can miss the band edges.", "d is half of χ⁽²⁾, in Voigt's notation with x along a, y along b and z normal to both. Symmetry, and Kleinman's at low frequency, gives the entries that aren't listed, and all change sign in the inverted crystal.", "A powder's d is Kurtz and Perry's root mean square over orientations, which ignores phase matching. The largest d is a size, without its sign.", "Miller's ratio is the powder's d over the cube of the mean linear susceptibility.", "The values leave out spin–orbit coupling.", "The remaining notes are on the crystal's structure and ground state.", "The gap in r²SCAN is typically 20 to 30% too narrow, by our tests."], "values": {"powder_d_pm_per_V": 12.9, "largest_d_with_pump_and_harmonic_polarised_alike_pm_per_V": 24.3, "light_polarised_for_that_d": "at θ = 41° from z and φ = 0° from x", "d_pm_per_V": {"d13": -16.8, "d32": -7.85, "d11": -4.61, "d31": -4.44, "d12": 3.22, "d33": 0.49}, "refractive_indices_for_light_polarised": {"at θ = 68° from z and φ = 180° from x": 2.376, "along b": 2.377, "at θ = 22° from z and φ = 0° from x": 2.396}, "miller_ratio_pm_per_V": 0.126}, "structure": {"cell": {"a": 12.083, "b": 3.453, "c": 8.53, "beta": 134.4}, "sites": [["Sr", "2a", 0, 0, 0], ["Mg", "2a", 0.176, 0, 0.8396], ["Mg", "2a", 0.3687, 0, 0.5541], ["Mg", "2a", 0.8035, 0, 0.1846], ["Sn", "2a", 0.6291, 0, 0.458], ["N", "2a", 0.2334, 0, 0.6591], ["N", "2a", 0.3999, 0, 0.1829], ["N", "2a", 0.5886, 0, 0.8559], ["N", "2a", 0.7475, 0, 0.3628]], "relaxed_in": "r²SCAN", "starting_structure": "a calculated one, made by putting other elements into a structure from the Materials Project or the Crystallography Open Database and relaxing it with the learned potential PET-OMat"}, "ground_state": {"method": "r²SCAN", "program": "dft", "energy_above_hull_meV_per_atom": 34, "magnetic_order": "none"}, "notes_on_the_results": {"notes": ["The remaining notes are on the crystal's structure and ground state.", "The crystal lies 34 meV per atom above another structure of this formula, one built by analogy with a form of SrMg₃SiN₄, in space group I4_1/a."]}, "run_times": {"this_property": ["r²SCAN DFPT Raman tensors and χ⁽²⁾ with their ground state (9 atoms, 147 k-points, 720-point k-mesh for the density and further k-points of its own for the field's response): 7.0 min on 16 vCPUs (Intel Xeon)."]}}